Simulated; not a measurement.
{"formula": "AuF2", "space_group": "I4/mcm", "property": "Mössbauer parameters", "of": {"nucleus": "197Au"}, "method": {"name": "r²SCAN", "program": "dft", "known_error": "Those of linear gold(I) were 11 to 38% too small, and those of square-planar gold(III) up to 1.9 mm/s off, most of all where the measured one is near zero."}, "notes": ["Spin–orbit coupling is left out, which can move the gradients at and beside Au. In our tests it moved some heavy elements' by next to nothing, and Bi's in Bi₂Se₃ by over half.", "The line was fitted to shifts from −1.47 to +2.45 mm/s, so one outside that range may be further off.", "The remaining notes are on the crystal's structure and ground state.", "With spin–orbit coupling a gap in r²SCAN is usually too narrow, so it needn't be nearer the real one than the gap without."], "caution": "The crystal's structure or ground state is in some doubt; see the notes after the results.", "values": {"sites": {"Au1": {"isomer_shift_mm_per_s": null, "quadrupole_splitting_mm_per_s": -0.14, "Vzz_1e21_V_per_m2": -1.36, "asymmetry": 0, "Vzz_axis": "along c"}, "Au2": {"isomer_shift_mm_per_s": null, "quadrupole_splitting_mm_per_s": -1.89, "Vzz_1e21_V_per_m2": -17.8, "asymmetry": 0.06, "Vzz_axis": "at right angles to c"}}}, "structure": {"cell": {"a": 5.772, "c": 10.835}, "sites": [["Au", "4a", 0, 0, 0.25], ["Au", "4d", 0, 0.5, 0], ["F", "16l", 0.1706, 0.6706, 0.1276]], "relaxed_in": "r²SCAN", "starting_structure": "a calculated one from the Alexandria database"}, "ground_state": {"method": "r²SCAN", "program": "dft", "energy_above_hull_meV_per_atom": 82, "magnetic_order": "none"}, "notes_on_the_results": {"notes": ["The parameters are for atoms at rest. Velocities are for the γ ray of 77.3 keV. The splitting has the sign of eQVzz, for the ground level's tabulated quadrupole moment Q of +547 mb (Stone, IAEA, INDC(NDS)-0833, 2021). A site's number counts its element's sites in the structure's order.", "At Au1 the isomer shift comes out as −10.72 mm/s.", "At Au2 the isomer shift comes out as −1.40 mm/s.", "By Löwdin's projections in the DFT code, Au1's d orbitals hold 9.82 electrons, and dxy + dx²−y² − (dxz + dyz)/2 − dz² is −0.05, with z along the axis of Vzz; Au2's d orbitals hold 8.90 electrons, and dxy + dx²−y² − (dxz + dyz)/2 − dz² is −0.83, with z along the axis of Vzz. These counts move charge from anions to cations, so they compare only between sites with like neighbours, and to about 0.03 electron. A positive imbalance makes Vzz more positive, but uneven p orbitals, which aren't counted, often outweigh it.", "The isomer shift is against a source in Pt, from the density at the nucleus by a straight line that is fitted to the measured shifts of 12 sites. It misses those by nearly a fifth of their range, so the shift isn't given as a value.", "The remaining notes are on the crystal's structure and ground state.", "Another structure of this formula, one built by analogy with a form of AgF₂, in space group Cmce, lies 20 meV per atom below the crystal.", "In our tests on compounds of Rh, Ir, Pd, Pt or Au with oxygen or a halogen, so narrow a gap in r²SCAN was typically 45 to 65% narrower than HSE06's, which may itself be too wide."]}, "run_times": {"this_property": ["r²SCAN single point with electric field gradients (12 atoms, 200 k-points): 10 s on 4 vCPUs (Intel Xeon).", "r²SCAN single point (12 atoms, 200 k-points): 7 s on 4 vCPUs (AMD EPYC).", "Together these used 68 vCPU-seconds."]}}